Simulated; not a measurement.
{"formula": "Cu3Co(OH)6Cl2", "space_group": "C2/m", "property": "relaxed structure and formation energy", "method": {"name": "r²SCAN+U (U = 3 eV on Cu and 2.3 eV on Co)", "program": "dft", "known_error": "On oxides, oxysalts and halides of mono- and divalent Cu in our tests, each left out of the fit of its elements' energies, it missed measured formation enthalpies by 0.02 eV per atom on average. Its competing phases and elements may have used any of our builds. Put on one zero, their energies agreed within 0.13 meV per atom in nine of ten, but about one magnetic run in fifty ended in another state."}, "notes": ["A learned potential took the relaxation's first steps, and DFT finished it. No distortion of lower symmetry was looked for, except any that an order of spins or orbitals brings, so the crystal may be unstable against one.", "The hull is built from a list of measured and predicted phases of these elements, in the same method. Most of those were relaxed by a learned potential and then loosely by DFT, which in a few left the potential's cell as it was.", "The energies of the metals with a U, and of O₂, F₂ and Cl₂, each have a shift that is fitted to measured formation enthalpies.", "The formation energy leaves out zero-point energy, which matters with so much hydrogen.", "A label such as Cu1 counts that element's sites, in the structure's order.", "Our list of phases has no other structure of this formula, so none was compared.", "Its gap is called direct or indirect in the zone of the magnetic cell, which is twice as large as the crystal's primitive cell and folds its bands.", "In our tests on ten oxides and oxychlorides of divalent Cu, the gap in r²SCAN with a U missed measured ones by 0.4 eV on average, and was from 1.0 too narrow to 0.4 too wide.", "r²SCAN+U can choose the wrong magnetic order, or give one to a crystal that really has none.", "Where Cu is beyond divalent, the gap and the moments can be false: r²SCAN with a U gave both to LaCuO₃, whose films are paramagnetic metals (Wang et al., arXiv:2504.07369, 2025).", "With a U, an order of the d orbitals can distort a crystal far more than it really does."], "caution": "Some of these results are doubtful; see the notes after them.", "values": {"formation_energy_eV_per_atom": -1.045, "energy_above_hull_meV_per_atom": 0, "band_gap_eV": 1.94, "gap_is_direct": false, "least_direct_gap_eV": 2.02, "density_g_per_cm3": 3.7, "volume_Å3_per_atom": 10.53, "magnetic_order": "antiferromagnetic", "kind_of_order_is_decided_in_this_method": true, "net_moment_μB_per_formula_unit": 0.0, "dimensions_of_bonding": 3, "is_polar": false, "nearest_neighbours_Å": {"O–H": 0.98, "Cu–O": 1.97, "Co–O": 2.11, "H–Cl": 2.11}, "neighbours": {"Cu1 and Cu2": "4 O at 1.97 to 1.98 Å and 2 Cl at 2.79 to 2.81 Å [CuO₄Cl₂ octahedron, uneven bonds, angles 82 to 98°]", "Co": "6 O (4 at 2.11 and 2 at 2.13 Å) [CoO₆ octahedron, angles 76 to 104°]", "O1 and O2": "1 H at 0.98 Å, 2 Cu at 1.97 to 1.98 Å and 1 Co at 2.11 to 2.13 Å", "H1 and H2": "1 O at 0.98 Å, facing 1 Cl at 2.11 to 2.12 Å (O–H···Cl 162°)", "Cl": "3 H (1 at 2.11 and 2 at 2.12 Å) (bonded to other atoms) and 3 Cu (1 at 2.79 and 2 at 2.81 Å)"}, "shortest_distances_of_other_pairs_Å": {"Cu–Co": 3.05, "Cu–Cu": 3.42}, "lowest_mixture_of_other_formulas": [{"formula": "Cu2(OH)3Cl", "space_group": "Pnma", "share_of_atoms": 0.75, "formation_energy_eV_per_atom": -0.973, "structure_is_from": "the Materials Project"}, {"formula": "Co2(OH)3Cl", "space_group": "Pnma", "share_of_atoms": 0.25, "formation_energy_eV_per_atom": -1.209, "structure_is_by_analogy": true}], "energy_above_that_mixture_meV_per_atom": -12}, "structure": {"cell": {"a": 10.129, "b": 6.873, "c": 6.098, "beta": 116.78}, "sites": [["Cu", "2a", 0, 0, 0], ["Cu", "4f", 0.25, 0.25, 0.5], ["Co", "2c", 0, 0, 0.5], ["O", "4i", 0.2348, 0, 0.6462], ["O", "8j", 0.0417, 0.1904, 0.2679], ["H", "4i", 0.2803, 0, 0.8252], ["H", "8j", 0.0246, 0.3022, 0.7794], ["Cl", "4i", 0.3075, 0, 0.1893]], "relaxed_in": "r²SCAN+U (U = 3 eV on Cu and 2.3 eV on Co)", "before_relaxation": {"source": "a calculated one from the Open Quantum Materials Database", "space_group": "R-3m", "cell": {"a": 6.906, "c": 13.273}, "sites": [["Cu", "9d", 0.5, 0, 0.5], ["Co", "3a", 0, 0, 0], ["O", "18h", 0.1223, 0.8777, 0.0952], ["H", "18h", 0.1378, 0.8622, 0.6067], ["Cl", "6c", 0, 0, 0.3103]]}}, "notes_on_the_results": {"notes": ["The crystal's structure is within 0.1 Å of space group R-3m.", "The crystal's relaxation began in space group R-3m with 18 atoms in the primitive cell, and didn't keep that symmetry.", "Through its 4 O and 2 Cl, each Cu shares edges with 4 Cu and 2 Co. Through its 6 O, Co shares edges with 6 Cu.", "The formation energy is relative to Cu's fitted energy, Co's fitted energy, O₂'s fitted energy, H₂ molecules and Cl₂'s fitted energy.", "Occupations of the d shells' natural orbitals, out of 1 for each spin, with U = 2.3 eV on Co and 3 eV on Cu: Cu2, majority 1.00 × 3, 0.99 × 2 and minority 1.00 × 3, 0.99, 0.31; Cu1, majority 1.00 × 3, 0.99 × 2 and minority 1.00 × 3, 0.99, 0.31; Co, majority 1.00 × 4, 0.99 and minority 1.00, 0.99, 0.12, 0.11, 0.03.", "The electrons with a U may settle in several states, and this is the lowest that a search found in this cell. The orbitals with a U have less symmetry than the starting structure, and the atoms were free to follow."]}, "run_times": {"relaxation_and_ground_state": ["The learned potential PET-OMat, first guess at the structure, which DFT may not use (18 atoms): 9 s on 4 vCPUs (AMD EPYC).", "r²SCAN+U single point, 7 runs (spin-polarised): from 18 s (18 atoms, 4×4×4 k-mesh) to 2.5 min (18 atoms, 5×5×5 k-mesh, light settings) on 4 vCPUs, summing to 8.9 min.", "r²SCAN+U single point, 22 runs (spin-polarised): from 16 s (18 atoms, 5×5×5 k-mesh, light settings) to 18 min (36 atoms, 64 k-points, light settings) on 16 vCPUs (Intel Xeon), summing to 75 min.", "r²SCAN+U search for the lowest filling of the orbitals, 3 runs (spin-polarised, light settings): from 1.9 min (36 atoms, 12 k-points) to 15 min (18 atoms, 3×3×3 k-mesh) on 4 vCPUs (Intel Xeon), summing to 29 min.", "r²SCAN+U single point, 4 runs: from 14 s (18 atoms, 5×5×5 k-mesh, light settings) to 40 s (36 atoms, 12 k-points, spin-polarised, light settings) on 4 vCPUs (Intel Xeon), summing to 1.7 min.", "r²SCAN+U single point, 3 runs (18 atoms, spin-polarised, light settings): from 10 s (128 k-points) to 14 s (5×5×5 k-mesh) on 16 vCPUs (Intel Xeon), summing to 35 s.", "r²SCAN+U relaxation, 8 runs (spin-polarised): from 31 s (18 atoms, 576 k-points, 2 steps) to 12 min (36 atoms, 96 k-points, 7 steps) on 16 vCPUs (Intel Xeon), summing to 27 min.", "r²SCAN+U relaxation, 5 runs (spin-polarised): from 44 s (18 atoms, 6×6×6 k-mesh, 2 steps) to 67 min (36 atoms, 120 k-points, 17 steps) on 16 vCPUs (Intel Xeon), summing to 2.6 h.", "r²SCAN+U single point with band energies, 2 runs (36 atoms, 128 k-points, spin-polarised): 1.7 min (bands at 28 k-points) and 2.9 min (bands at 86 k-points) on 16 vCPUs (Intel Xeon).", "Together these used 73 vCPU-hours."]}}